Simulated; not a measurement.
{"formula": "Fe2Co2Ni", "space_group": "I4/mmm", "property": "magnetic ground state among collinear orders", "method": {"name": "r²SCAN", "program": "dft", "known_error": "On metals of V to Ni other than oxides and halides in our tests, it told rightly whether a magnet has a net moment or is an antiferromagnet in 82 of 96, made strong magnets' net moments 14% too large on average, and gave moments to 13 of 22 that have no magnetic order. Its competing phases and elements may have used any of our builds. Put on one zero, their energies agreed within 0.13 meV per atom in nine of ten, but about one magnetic run in fifty ended in another state."}, "notes": ["The moments are spins alone, and a site's is that within a sphere whose radius is about 0.4 of its atom's shortest bond.", "Moments that are too large can reverse the polarisation's sign, as they do in iron.", "r²SCAN puts the magnetic metals Cr, Fe and Co too low in energy beside many of their compounds, so one that has been made can seem unstable, most of all where that element is among its competing phases.", "In our tests r²SCAN made most magnetic metals' net moments too large, a few by over half. A weak moment can be several times too large, and even a large one may not be real."], "caution": "Some of these results are doubtful; see the notes after them.", "values": {"magnetic_order": "ferromagnetic", "kind_of_order_is_decided_in_this_method": true, "net_moment_μB_per_formula_unit": 10.49, "magnetisation_T": 2.15, "site_moments_μB": {"Fe": 3.07, "Co": 1.98, "Ni": 0.89}, "spin_polarisation_at_fermi_level_percent": -58, "list_of_orders": [{"order": "parallel spins", "energy_meV_per_magnetic_atom": 0}, {"order": "spins opposed in none of the Co–Fe pairs at 2.41 Å, none of the Co–Co pairs at 2.50 Å and all of the Fe–Fe pairs at 2.87 Å", "energy_meV_per_magnetic_atom": 36}, {"order": "spins opposed in none of the Co–Fe pairs at 2.41 Å, all of the Co–Co pairs at 2.50 Å and none of the Fe–Fe pairs at 2.87 Å", "energy_meV_per_magnetic_atom": 107}, {"order": "spins opposed in all of the Co–Fe pairs at 2.41 Å, none of the Co–Co pairs at 2.50 Å and all of the Fe–Fe pairs at 2.87 Å (1.1 μB on Co)", "energy_meV_per_magnetic_atom": 356}]}, "structure": {"cell": {"a": 2.849, "c": 13.99}, "sites": [["Fe", "4e", 0, 0, 0.3973], ["Co", "4e", 0, 0, 0.1972], ["Ni", "2a", 0, 0, 0]], "relaxed_in": "r²SCAN", "starting_structure": "a calculated one from the Alexandria database"}, "ground_state": {"method": "r²SCAN", "program": "dft", "energy_above_hull_meV_per_atom": 88}, "notes_on_the_results": {"notes": ["By their coarse meshes of k-points, the list's energies can be several meV off.", "The polarisation is averaged over about 0.1 eV, and is negative since it favours the minority spin.", "The crystal's relaxation moved far from the starting structure.", "The crystal's relaxation began in space group Immm with 5 atoms in the primitive cell, and ended within 0.03 Å of the higher symmetry of space group I4/mmm.", "This is the lowest state found from 24 collinear starts. The list's distances and energies, per Fe or Co or Ni atom, are from rougher runs with fewer k-points, on the structure relaxed from parallel spins. With the two compared states relaxed and with the full k-points, the best other state lies 35 meV per Fe or Co or Ni atom higher. The list leaves out further states, from +154 up."]}}